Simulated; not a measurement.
{"title": "Ligand's decomposition on a metal, on bare Ta(110): first OMe is adsorbed alone; and in this step it breaks at its C–H bond", "sort": "ligand's decomposition on a metal", "process": "Steps of this sort occur in chemical vapour and atomic layer deposition. These molecules and this surface are one of many combinations that were calculated for comparison, and need not be a working process.", "equation": "OMe* → H₂C=O* + H*", "notation": "A star marks what is bound to the surface.", "surface": "bare Ta(110), carrying the product of MeOH → OMe* + H", "molecules": ["MeOH, methanol"], "series": [{"series": "on several surfaces: first OMe is adsorbed alone; and in this step it breaks at its C–H bond", "what_changes": "the surface", "here": "bare Ta(110)"}, {"series": "on bare Ta(110): first L is adsorbed alone; and in this step it breaks at its C–H bond", "what_changes": "the ligand L", "here": "OMe"}], "method": {"slab": "The slab was cut from the bulk crystal, with 4 atomic layers. The lowest 2 are held at the bulk's places. The cell has r²SCAN+rVV10's own lattice constants. For this record DFT relaxed all but the 32 held atoms of the slab's 69 (Ta₆₄CH₃O), in a periodic cell of 11.41 by 11.41 Å at 109° (1.23 nm²) that is 22.5 Å high.", "dft": "Plane-wave PAW DFT in our DFT code, with a cutoff of 540 eV (around which the plane waves fade out), a 3×3 mesh of k-points shifted from Γ by 0.5 and 0.5 of a step, Gaussian smearing of 0.2 eV and a dipole correction. Structures were converged on r²SCAN+rVV10's own forces, to 0.03 eV/Å unless a doubt says otherwise, by our optimiser, in which a learned potential only chooses the next point. Each energy is then a single point with a search for lower electronic states, magnetic ones included. The values in rev-vdW-DF2 and RPBE are such single points on r²SCAN+rVV10's structures, and not those methods' own minima or saddles. RPBE has no dispersion term, so can put a state that dispersion binds, as it does a large adsorbed molecule, far too high.", "search": "Paths were searched with the potential PET-MAD (PET-MAD-S 1.6, learned from r²SCAN without spin), with D3(BJ) added. From 9 choices of reacting atoms it relaxed 194 poses with the bonds half made, tried to climb from 6 of them to saddles, and drove the bonds from 20 other starts, and found 20 paths, repeats included. The choices were of these sorts: with the ligand's H brought to a Ta atom bonded to one O and ten Ta; with the ligand's H brought to a Ta atom bonded to ten Ta. A second learned potential made 128 further searches for saddles. 8 of the lowest paths were then tried in DFT. The record gives one that runs downhill from the gas if there is one, and otherwise the lowest, preferring those without side reactions. Each saddle has a negative curvature in DFT, and was followed down on both sides. A lower path, or another reaction altogether, may exist.", "zero_point_terms": "They are harmonic, from the vibrations of 8 atoms at and around the reacting bonds, with all the others held. Each is for r²SCAN+rVV10's own states, and needn't suit a method whose value is between others.", "warnings": "The optimiser's points go through the program's interface for dynamics, which can warn of a trajectory's energy whenever the search jumps to an unrelated structure. A real change of electronic state at a given structure shows against its single point, and is then listed as a doubt."}, "known_errors": ["This sort of step passed our check against measurements. Against 3 measured barriers to breaking a C–H bond of an alkyl or of formate, on Cu and Al, with zero-point terms added, r²SCAN+rVV10 was off by 0.17 eV on average (16% of their mean size), and too low in each. On the same structures the error was 0.20 eV (19%) in rev-vdW-DF2, 0.23 eV (22%) in RPBE. Of 2 differences over 0.3 eV between those cases, r²SCAN+rVV10 had the right sign in 2, and was off by 0.21 eV (30%) on average. One reference rests on a desorption peak with an assumed prefactor, and no other bond or metal was checked.", "In 97 random steps of this kind, searched with one potential, a second search with twice the tries found a path more than 0.1 eV lower, or one with no barrier, in 16, where barriers averaged 0.9 eV. Three slower ones hadn't ended, and neither search can find a mechanism that wasn't among its routes.", "On our structures, mostly of non-metals, VASP's single points repeated 133 of r²SCAN+rVV10's barriers to 0.008 eV on average (1% of their mean size), and 159 reaction energies to 0.012 eV (1%). A finer k-mesh moved such values by under 0.01 eV on average (under 1%), and by 0.17 eV at most.", "Energies are electronic ones, extrapolated to no smearing, with no zero-point, thermal or entropy terms and no spin–orbit coupling. They hold for this slab and coverage, and the slab's size wasn't varied for this case."], "reacting_bonds": {"site_and_mechanism": "with the ligand's H brought to a Ta atom bonded to one O and ten Ta", "bonds_to_break": ["C65–H69"], "pairs_that_the_search_drew_together": ["H69–Ta55"], "bonds_free_to_break_or_stay": ["O66–Ta50", "O66–Ta51", "O66–Ta55"]}, "outcome": "One saddle was found on the path.", "values": [{"quantity": "barrier", "definition": "The energy of the saddle less that of the surface before the step.", "eV": {"r²SCAN+rVV10": 0.8, "rev-vdW-DF2": 0.87, "RPBE": 0.95}, "agreement": "The slab's 2 methods with dispersion span 0.07 eV, or 9% of r²SCAN+rVV10's value.", "zero_point_term_to_add_eV": {"r²SCAN+rVV10": -0.18}}, {"quantity": "reverse barrier", "definition": "The energy of the saddle less that of the path's end.", "eV": {"r²SCAN+rVV10": 1.21, "rev-vdW-DF2": 1.09, "RPBE": 1.07}, "agreement": "The slab's 2 methods with dispersion span 0.12 eV, or 10% of r²SCAN+rVV10's value.", "zero_point_term_to_add_eV": {"r²SCAN+rVV10": 0.0}}, {"quantity": "reaction energy", "definition": "The energy of the path's end less that of the surface before the step. It's negative where the step releases energy. The product is the minimum in which this path ends, and may not be the lowest.", "eV": {"r²SCAN+rVV10": -0.41, "rev-vdW-DF2": -0.22, "RPBE": -0.12}, "agreement": "The slab's 2 methods with dispersion agree on the sign, and span 0.19 eV, or 46% of r²SCAN+rVV10's value. RPBE, without dispersion, has the same sign as r²SCAN+rVV10.", "zero_point_term_to_add_eV": {"r²SCAN+rVV10": -0.17}}, {"quantity": "reaction energy to the lowest product found", "definition": "The same equation's energy, to the lowest product of a separate search over sites and conformers, which a learned potential proposed and DFT relaxed. No path to that product was calculated. This case's series take this value. Its route or site, before it relaxed: with the ligand's H brought to a Ta atom bonded to ten Ta. In it C65 is bonded to H67, H68, O66, Ta50, Ta54 and Ta55; O66 is bonded to C65, Ta55 and Ta51; H69 is bonded to Ta54, Ta53 and Ta58.", "eV": {"r²SCAN+rVV10": -0.76, "rev-vdW-DF2": -0.56, "RPBE": -0.46}, "agreement": "The slab's 2 methods with dispersion agree on the sign, and span 0.20 eV, or 26% of r²SCAN+rVV10's value. RPBE, without dispersion, has the same sign as r²SCAN+rVV10."}], "rate_constants": {"about": "log₁₀ of rates in s⁻¹ over one saddle at one site, by harmonic transition-state theory. Each takes its method's energies, and r²SCAN+rVV10's quantum vibrations of the atoms that the zero-point terms cover, with those under 50 cm⁻¹ raised to that. The spread is that of the methods with dispersion. It isn't the whole error, since tunnelling, other paths, anharmonic motion and the other atoms' entropy are left out. None is given where a barrier is too low for the theory, or from a molecule that the method binds by under 3kT. They haven't been checked against measurements, and aren't rates of growth or etching.", "tables": [{"of": "From the surface before the step over the saddle.", "rates": [{"celsius": 100, "log10_per_second": {"r²SCAN+rVV10": 3.8, "rev-vdW-DF2": 2.8, "RPBE": 1.7}, "spread_in_decades": 1.0}, {"celsius": 200, "log10_per_second": {"r²SCAN+rVV10": 5.6, "rev-vdW-DF2": 4.9, "RPBE": 4.0}, "spread_in_decades": 0.7}, {"celsius": 300, "log10_per_second": {"r²SCAN+rVV10": 6.8, "rev-vdW-DF2": 6.2, "RPBE": 5.4}, "spread_in_decades": 0.6}, {"celsius": 400, "log10_per_second": {"r²SCAN+rVV10": 7.6, "rev-vdW-DF2": 7.1, "RPBE": 6.5}, "spread_in_decades": 0.5}]}, {"of": "Backwards from the path's end over the saddle.", "rates": [{"celsius": 100, "log10_per_second": {"r²SCAN+rVV10": -3.2, "rev-vdW-DF2": -1.6, "RPBE": -1.4}, "spread_in_decades": 1.6}, {"celsius": 200, "log10_per_second": {"r²SCAN+rVV10": 0.3, "rev-vdW-DF2": 1.6, "RPBE": 1.8}, "spread_in_decades": 1.3}, {"celsius": 300, "log10_per_second": {"r²SCAN+rVV10": 2.6, "rev-vdW-DF2": 3.7, "RPBE": 3.9}, "spread_in_decades": 1.1}, {"celsius": 400, "log10_per_second": {"r²SCAN+rVV10": 4.3, "rev-vdW-DF2": 5.2, "RPBE": 5.3}, "spread_in_decades": 0.9}]}]}, "states": {"about": "All of these are r²SCAN+rVV10's, unless a key names another method. An atom's number is its place in the cell, and a bonded neighbour is any atom within about 1.3 times the sum of the covalent radii, which at a saddle can be a mere contact. Energies count from the surface before the step, with any arriving gas far away. An imaginary wavenumber is from DFT's curvature along a direction that the optimiser's model gave, so its size is a lower limit. Stiff vibrations are the harmonic ones above 1300 cm⁻¹, of the atoms around the reacting bonds alone. A d band's centre is taken from 10 eV below the Fermi level to 5 eV above. The dipole is the whole cell's, and is positive where its positive end is on top.", "in_order": [{"state": "the surface before the step", "is": "a minimum", "energy_eV": 0.0, "lengths_Å": {"C65–H69": 1.09, "H69–Ta55": 3.55, "O66–Ta50": 2.18, "O66–Ta51": 2.24, "O66–Ta55": 2.18}, "stiff_vibrations_per_cm": [1456, 1472, 1482, 3020, 3112, 3114], "bonded_neighbours_Å": {"Ta50": "O66 2.18, 10 Ta at 2.81 to 3.32", "Ta51": "O66 2.24, 10 Ta at 2.79 to 3.29", "Ta55": "O66 2.18, 10 Ta at 2.81 to 3.32", "C65": "H69 1.09, H67 1.09, H68 1.09, O66 1.45", "O66": "C65 1.45, Ta50 2.18, Ta55 2.18, Ta51 2.24", "H69": "C65 1.09"}, "bader_charges_e": {"Ta50": 0.17, "Ta51": 0.14, "Ta55": 0.17, "C65": 0.46, "O66": -1.29, "H69": 0.03}, "work_function_eV": 4.48, "d_band_centres_from_the_fermi_level_eV": {"Ta50": 0.6, "Ta51": 0.58, "Ta55": 0.6}, "dipole_e_Å": 0.38}, {"state": "the path's start", "is": "a minimum", "energy_eV": 0.01, "lengths_Å": {"C65–H69": 1.09, "H69–Ta55": 3.22, "O66–Ta50": 2.18, "O66–Ta51": 2.24, "O66–Ta55": 2.18}}, {"state": "the saddle", "is": "a saddle", "energy_eV": 0.8, "lengths_Å": {"C65–H69": 1.43, "H69–Ta55": 1.93, "O66–Ta50": 2.16, "O66–Ta51": 2.21, "O66–Ta55": 2.36}, "imaginary_wavenumber_per_cm": 900, "stiff_vibrations_per_cm": [1427, 1585, 3011, 3085], "bonded_neighbours_Å": {"Ta50": "O66 2.16, 10 Ta at 2.80 to 3.37", "Ta51": "O66 2.21, 10 Ta at 2.79 to 3.33", "Ta55": "H69 1.93, C65 2.36, O66 2.36, 10 Ta at 2.82 to 3.37", "C65": "H68 1.09, H67 1.09, O66 1.41, Ta55 2.36", "O66": "C65 1.41, Ta50 2.16, Ta51 2.21, Ta55 2.36", "H69": "Ta55 1.93, Ta54 2.23"}, "bader_charges_e": {"Ta50": 0.18, "Ta51": 0.17, "Ta55": 0.25, "C65": 0.31, "O66": -1.26, "H69": -0.23}, "work_function_eV": 4.48, "dipole_e_Å": 0.38, "other_bonds_since_the_reactants": "Ta54–H69 formed"}, {"state": "the path's end", "is": "a minimum", "energy_eV": -0.41, "lengths_Å": {"C65–H69": 2.43, "H69–Ta55": 2.06, "O66–Ta50": 2.08, "O66–Ta51": 2.15, "O66–Ta55": 3.02}, "stiff_vibrations_per_cm": [1308, 1446, 2522, 3054], "bonded_neighbours_Å": {"Ta50": "O66 2.08, C65 2.48, 10 Ta at 2.80 to 3.45", "Ta51": "O66 2.15, 10 Ta at 2.81 to 3.36", "Ta55": "H69 2.06, H67 2.11, C65 2.36, 10 Ta at 2.80 to 3.45", "C65": "H68 1.09, H67 1.14, O66 1.44, Ta55 2.36, Ta50 2.48, Ta54 2.62", "O66": "C65 1.44, Ta50 2.08, Ta51 2.15", "H69": "Ta59 1.96, Ta54 2.05, Ta55 2.06"}, "bader_charges_e": {"Ta50": 0.38, "Ta51": 0.28, "Ta55": 0.3, "C65": -0.06, "O66": -1.18, "H69": -0.57}, "work_function_eV": 4.68, "dipole_e_Å": 0.24, "other_bonds_since_the_reactants": "Ta50–C65, Ta54–C65, Ta54–H69, Ta55–C65, Ta55–H67 and Ta59–H69 formed"}]}, "structures": {"about": "Positions in Å of the reacting groups and the atoms that hold them, with the vacuum along +z. The slab is periodic in its plane, so two bonded atoms may be printed a cell apart. The minima and saddles are r²SCAN+rVV10's.", "the path's start": "Ta50 2.83 8.06 12.94; Ta51 1.83 10.81 12.90; Ta54 5.77 8.03 12.86; Ta55 4.74 10.78 12.94; Ta59 7.59 10.74 12.90; C65 3.24 9.80 15.67; O66 3.31 9.76 14.22; H67 2.42 10.45 15.97; H68 3.06 8.78 16.04; H69 4.19 10.18 16.06", "the saddle": "Ta50 2.82 8.04 12.91; Ta51 1.84 10.85 12.94; Ta54 5.78 8.03 12.90; Ta55 4.75 10.81 12.95; Ta59 7.61 10.73 12.90; C65 4.36 9.72 15.00; O66 3.16 9.68 14.28; H67 4.42 10.58 15.68; H68 4.55 8.77 15.52; H69 5.61 9.75 14.31", "the path's end": "Ta50 2.81 7.99 12.92; Ta51 1.85 10.83 12.96; Ta54 5.62 8.09 12.97; Ta55 4.83 10.78 12.93; Ta59 7.63 10.76 12.88; C65 4.01 9.35 14.61; O66 2.58 9.42 14.42; H67 4.33 10.38 14.94; H68 4.25 8.73 15.47; H69 6.31 9.77 13.94"}, "run_times": ["search for the lowest product with the learned potential PET-MAD and D3(BJ), 2 runs (69 to 70 atoms): 214 to 251 s each on 16 vCPUs (AMD EPYC).", "first guesses at the step's saddles with the learned potential PET-MAD and D3(BJ), 2 runs (69 to 70 atoms): 177 to 194 s each on 16 vCPUs (AMD EPYC).", "relaxations with a learned potential, and not DFT, 2 runs (69 atoms): 9 to 11 s each on one shared H100.", "checks of the proposed structures with the learned potential PET-MAD and D3(BJ), 3 runs (69 to 70 atoms): 17 to 57 s each on 8 vCPUs (AMD EPYC, Intel Xeon).", "r²SCAN+rVV10 relaxation in our DFT code, with the learned potential PET-MAD choosing the steps, 9 runs (64 to 69 atoms): 235 to 768 s each on 16 vCPUs (AMD EPYC, Intel Xeon).", "r²SCAN+rVV10 single point in our DFT code, with a search for lower electronic states, 12 runs (64 to 69 atoms): 1,549 to 4,989 s each on 16 vCPUs (AMD EPYC, AMD EPYC 9755, Intel Xeon, Intel Xeon 6975P-C, Intel Xeon Platinum 8259CL).", "r²SCAN+rVV10 relaxation of a molecule in our DFT code, with the learned potential PET-MAD choosing the steps (6 atoms): 16 s on 8 vCPUs (AMD EPYC).", "r²SCAN+rVV10 single point of a molecule in our DFT code, with a search for lower electronic states (6 atoms): 18 s on 8 vCPUs (AMD EPYC).", "search for the step's paths with the learned potential PET-MAD and D3(BJ) (69 atoms): 2,266 s on 16 vCPUs (AMD EPYC).", "searches for saddles and their ends with a learned potential, and not DFT, 3 runs (69 atoms): 6 to 117 s each on one shared H100.", "turning groups about their bonds, with no energies: 2 s on 4 vCPUs (AMD EPYC).", "r²SCAN+rVV10 search for saddles and their ends in our DFT code, with the learned potential PET-MAD choosing the steps (69 atoms): 7,430 s on 16 vCPUs (Intel Xeon).", "rev-vdW-DF2 single point in our DFT code, with a search for lower electronic states, 2 runs (69 atoms): 1,007 to 2,110 s each on 16 vCPUs (Intel Xeon, Intel Xeon Platinum 8259CL).", "RPBE single point in our DFT code, with a search for lower electronic states, 2 runs (69 atoms): 558 to 703 s each on 16 vCPUs (AMD EPYC).", "rev-vdW-DF2 single points on 2 structures in our DFT code, with a search for lower electronic states (69 atoms): 3,577 s on 16 vCPUs (Intel Xeon).", "RPBE single points on 2 structures in our DFT code, with a search for lower electronic states (69 atoms): 1,704 s on 16 vCPUs (Intel Xeon).", "r²SCAN+rVV10 force constants by finite differences in our DFT code, 3 runs (69 atoms): 2,917 to 4,013 s each on 16 vCPUs (AMD EPYC, Intel Xeon)."]}